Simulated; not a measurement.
{"formula": "Cu13Ge3MoS16", "space_group": "P-43n", "property": "surface energy and work function", "of": {"face": "(1 1 0)", "termination": "half a plane of Cu3GeS4, with Cu3GeS4 at 1.84 Å and Cu4MoS4 at 3.73 Å beneath it as cut"}, "method": {"name": "r²SCAN on a slab", "program": "dft", "known_error": "In our r²SCAN tests, work functions were 0.2 eV too low on average and up to 0.7 (37 faces of 16 crystals), and five elements' mean surface energies within 21% of measurement; compounds' are untested."}, "notes": ["The surface stress is rough: in our test on one face of a metal, it went from 0.8 to 1.9 N/m with the mesh and the thickness.", "The cut leaves half of one plane on each side, and a face that ends in a whole plane can have very different values.", "The cut breaks 7.6 Cu–S (2.26 to 2.35 Å) and 2.5 Ge–S (2.25 Å) bonds per nm², for the two new faces together.", "The slab is bare and stoichiometric. A learned potential (PET-OMat) chose its cut and starting positions, from which r²SCAN relaxed it. A reconstruction may have been missed, and no other thickness was tried."], "structure": {"cell": {"a": 10.549}, "sites": [["Cu", "6c", 0.25, 0.5, 0], ["Cu", "8e", 0.2472, 0.2472, 0.2472], ["Cu", "12f", 0.2581, 0, 0], ["Ge", "6d", 0.25, 0, 0.5], ["Mo", "2a", 0, 0, 0], ["S", "8e", 0.3759, 0.3759, 0.3759], ["S", "24i", 0.1216, 0.3737, 0.6286]], "relaxed_in": "r²SCAN", "starting_structure": "a measured one from the Crystallography Open Database", "slab": {"atoms": 132, "thickness_A": 14.9, "surface_cell": {"a": 10.55, "b": 14.92, "gamma": 90.0}}}, "values": {"surface_energy_J_per_m2": 0.65, "work_function_eV": 5.38, "tensile_surface_stress_averaged_over_directions_N_per_m": 0.0, "outer_atoms_move_out_from_slab_middle_A": {"Cu": {"least": -0.81, "greatest": -0.38}, "S": {"least": -0.03, "greatest": 0.16}, "Ge": -0.45}}, "ground_state": {"method": "r²SCAN", "program": "dft", "energy_above_hull_meV_per_atom": 0, "magnetic_order": "none"}, "notes_on_the_results": {"notes": ["Another cut of this face gives 0.58 J/m², as the mean of its two sides.", "The remaining notes are on the crystal's structure and ground state.", "The ground state's Fermi level lies less than 0.1 eV below a gap of about 0.7 eV, with 2 holes between them for every 66 atoms."]}, "run_times": {"this_property": ["The learned potential PET-OMat, first guess at the structure, which DFT may not use (66 atoms): 9 s on 4 vCPUs (Intel Xeon).", "The learned potential PET-OMat, screening and relaxations of candidate slabs, 5 runs: from 10 s (at most 112 atoms) to 4.0 min (at most 165 atoms, 2 faces) on 16 vCPUs, summing to 10 min.", "r²SCAN relaxation in a fixed cell, 6 runs (cell with vacuum): from 5.6 min (132 atoms, 9 k-points, 5 steps) to 15 min (132 atoms, 12 k-points, 7 steps) on 16 vCPUs (Intel Xeon), summing to 54 min.", "r²SCAN single point, 9 runs: from 2.8 min (66 atoms, 36 k-points, cell with vacuum) to 14 min (66 atoms, 216 k-points) on 16 vCPUs (Intel Xeon), summing to 63 min.", "Together these used 34 vCPU-hours.", "These runs were for 6 cuts of its faces together."]}}